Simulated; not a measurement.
{"formula": "Sc3ZrSn", "space_group": "P2_1/m", "property": "magnetic ground state among collinear orders", "method": {"name": "r²SCAN", "program": "dft", "known_error": "On metals with no moment on V to Ni or in an f shell in our tests, it told rightly whether a magnet has a net moment or is an antiferromagnet in 4 of 7, gave moments to 7 of 18 that have no magnetic order, and made weak magnets' moments several times too large. Its competing phases and elements may have used any of our builds. Put on one zero, their energies agreed within 0.13 meV per atom in nine of ten, but about one magnetic run in fifty ended in another state."}, "notes": ["The moments are spins alone, and a site's is that within a sphere whose radius is about 0.4 of its atom's shortest bond.", "A label such as Sc1 counts that element's sites, in the structure's order.", "The values with spin–orbit coupling rest on a further run, with no atom moved and the spins started along c. All the others leave it out."], "caution": "Some of these results are doubtful; see the notes after them.", "values": {"magnetic_order": "antiferromagnetic", "kind_of_order_is_decided_in_this_method": false, "net_moment_μB_per_formula_unit": 0.0, "site_moments_μB": {"Sc1": [0.07, -0.07], "Sc2": [0.31, -0.31], "Sc3": [0.21, -0.21], "Zr": [0.13, -0.13], "Sn": [0.05, -0.05]}, "with_spin_orbit": {"sizes_of_spin_moments_μB": {"Sc": {"from": 0.08, "to": 0.31}}}, "without_it_on_the_same_k_points": {"sizes_of_spin_moments_μB": {"Sc": {"from": 0.07, "to": 0.31}}}, "list_of_orders": [{"order": "the ground state's order (spins opposed in none of the Sc2–Sc2 pairs at 3.14 Å, none at 4.60 Å and all of the Sc3–Sc3 pairs at 5.40 Å)", "energy_meV_per_magnetic_atom": -3.1}, {"order": "spins opposed in half of the Sc2–Sc2 pairs at 3.14 Å, half at 4.60 Å, half of the Sc3–Sc3 pairs at 5.40 Å and none of the Sc1–Sc2 pairs at 5.42 Å (no moment on Zr)", "energy_meV_per_magnetic_atom": -3.0}, {"order": "spins opposed in half of the Sc2–Sc2 pairs at 3.14 Å, half at 4.60 Å, half of the Sc3–Sc3 pairs at 5.40 Å and all of the Sc1–Sc2 pairs at 5.42 Å (no moment on Zr)", "energy_meV_per_magnetic_atom": -2.7}, {"order": "parallel spins", "energy_meV_per_magnetic_atom": 0}]}, "structure": {"cell": {"a": 5.67, "b": 5.084, "c": 8.306, "beta": 106.75}, "sites": [["Sc", "2e", 0.1404, 0.25, 0.0955], ["Sc", "2e", 0.3332, 0.25, 0.4926], ["Sc", "2e", 0.7537, 0.25, 0.2838], ["Zr", "2e", 0.5057, 0.25, 0.887], ["Sn", "2e", 0.9178, 0.25, 0.6913]], "relaxed_in": "r²SCAN", "starting_structure": "a calculated one from the Alexandria database"}, "ground_state": {"method": "r²SCAN", "program": "dft", "energy_above_hull_meV_per_atom": 55}, "notes_on_the_results": {"notes": ["By their coarse meshes of k-points, the list's energies can be several meV off.", "The magnetic order is undecided, since the lowest states are too close to rank with confidence. One of them has a net moment of 1.0 μB per formula unit, and the values are for another. Spins are parallel out to 5.08 Å, and opposed in all of the Sc3–Sc3 pairs at 5.40 Å and in none of the Sc2–Sc3 pairs at 5.58 Å. The spins form (001) layers 1.7 to 4.5 Å apart, three up and three down. DFT often gives a metal weak moments that the real one lacks, so this one's may not be real.", "This is the lowest state found from 27 collinear starts. The list's distances and energies, per magnetic atom, are from rougher runs with fewer k-points, on the structure relaxed from parallel spins. With the two compared states relaxed and with the full k-points, this state lies 3.6 meV per magnetic atom below parallel spins. The list leaves out further states, from −1.9 up. The atoms that count as magnetic here are 2/3 of the Sc."]}}